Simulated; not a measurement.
{"formula": "YCoRuB2", "space_group": "I-4m2", "property": "Mössbauer parameters", "of": {"nucleus": "99Ru"}, "method": {"name": "r²SCAN", "program": "dft", "known_error": "In our tests its isomer shifts missed 11 measured ones by 0.06 mm/s on average, of a range of 1.9."}, "notes": ["The parameters are for atoms at rest. Velocities are for the γ ray of 89.4 keV. The coupling is eQVzz, for the excited level's tabulated quadrupole moment Q of +231 mb (Stone, IAEA, INDC(NDS)-0833, 2021).", "The isomer shift is against Ru metal, from the density at the nucleus by a straight line that is fitted to the measured shifts of 11 sites. Four of those are complex ions, which we calculated in salts of our own choice. We haven't compared this nucleus's calculated couplings with measured ones.", "The remaining notes are on the crystal's structure and ground state.", "r²SCAN puts the magnetic metals Cr, Fe and Co too low in energy beside many of their compounds, so one that has been made can seem unstable, most of all where that element is among its competing phases."], "values": {"sites": {"Ru": {"isomer_shift_mm_per_s": 0.08, "quadrupole_coupling_mm_per_s": 1.03, "Vzz_1e21_V_per_m2": 13.3, "asymmetry": 0, "Vzz_axis": "along c"}}}, "structure": {"cell": {"a": 3.737, "c": 9.411}, "sites": [["Y", "2a", 0, 0, 0], ["Co", "2c", 0, 0.5, 0.25], ["Ru", "2d", 0, 0.5, 0.75], ["B", "4e", 0, 0, 0.3395]], "relaxed_in": "r²SCAN", "starting_structure": "a calculated one from the Alexandria database"}, "ground_state": {"method": "r²SCAN", "program": "dft", "energy_above_hull_meV_per_atom": 36, "magnetic_order": "none"}, "notes_on_the_results": {"notes": ["By Löwdin's projections, Ru's d orbitals hold 7.28 electrons, and dxy + dx²−y² − (dxz + dyz)/2 − dz² is −0.17, with z along the axis of Vzz. These counts move charge from anions to cations, so they compare only between sites with like neighbours, and to about 0.03 electron. A positive imbalance makes Vzz more positive, but uneven p orbitals, which aren't counted, often outweigh it."]}, "run_times": {"this_property": ["r²SCAN single point with electric field gradients, 2 runs (5 atoms): 19 s (3,087 k-points) and 34 s (6,561 k-points) on 4 vCPUs (AMD EPYC).", "r²SCAN single point (5 atoms, 1,600 k-points): 15 s on 4 vCPUs (AMD EPYC).", "Together these used 4.5 vCPU-minutes."]}}